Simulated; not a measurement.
{"formula": "Pd7Pt2Ga2", "space_group": "Imm2", "property": "orbital make-up of the electronic states", "method": {"name": "r²SCAN, with Löwdin's projections of the states", "program": "our DFT code", "known_error": "In our tests on 61 crystals, our DFT code and VASP agreed within 0.05 eV on a centre and 1 point on a share nine times in ten, but another choice of orbitals often changes a share by 10 to 60% of itself, and typically moves a centre by 0.1 eV, or by 0.3 for an early metal's d and 0.7 for a metal's p."}, "notes": ["Our DFT code projects the states on free atoms' orbitals, made orthogonal by Löwdin's method, and our own script averages over energy, so counts and shares are approximate.", "A shell's centre is the mean energy of the middle 80% of its filled states, over all its element's atoms, and its marks are the means around their 10% and 90% points. Its count includes its share of the bonds, so a formally empty shell has one too.", "Energies are from the Fermi level, and states are counted down to −12 eV, or −17 for Ga 4s and Ga 4p. A shell may have gaps between its marks, so its centre is a mean and needn't be a level. Weight in a distant band can pull a mark far out, and the centre too.", "Densities of states are of both spins, and are converged to about 5%, except beside narrow peaks and in dips. Those at the Fermi level are averaged over about 0.1 eV, so beside a steep edge they take in its tail.", "The rest of the states lies in shells that aren't named, such as most elements' outer s, or in no orbital, as between the atoms. Most metals' empty p shells aren't projected on, so their neighbours' counts and shares take in part of that weight.", "These states are calculated without spin–orbit coupling, which would split Pt 5d."], "values": {"filled_shells": {"Pd 4d": {"electrons_per_atom": 9.3, "centre_eV": -2.68, "lower_mark_eV": -4.8, "upper_mark_eV": -0.7}, "Pt 5d": {"electrons_per_atom": 9.0, "centre_eV": -2.79, "lower_mark_eV": -5.1, "upper_mark_eV": -0.5}, "Ga 4s": {"electrons_per_atom": 1.1, "centre_eV": -7.15, "lower_mark_eV": -8.5, "upper_mark_eV": -2.2}, "Ga 4p": {"electrons_per_atom": 2.0, "centre_eV": -3.79, "lower_mark_eV": -5.7, "upper_mark_eV": -1.0}}, "states_at_the_fermi_level_per_eV_per_atom": 0.6, "mean_states_per_eV_per_atom_in_ranges_from_the_fermi_level": {"−1.5 to 0 eV": 1.35, "−0.3 to 0 eV": 1.11, "0 to 0.3 eV": 0.45, "0 to 1.5 eV": 0.34}, "shares_at_the_fermi_level_percent": {"Pd 4d": 55, "Pt 5d": 30, "Ga 4p": 5, "Ga 4s": 2, "the rest": 8}, "states_at_the_fermi_level_per_eV_per_atom_of_its_element": {"Pd 4d": 0.52, "Pt 5d": 1.0, "Ga 4s": 0.069, "Ga 4p": 0.17}}, "structure": {"cell": {"a": 4.018, "b": 11.967, "c": 6.932}, "sites": [["Pd", "2a", 0, 0, 0], ["Pd", "4d", 0, 0.1534, 0.304], ["Pd", "4d", 0, 0.3401, 0.527], ["Pd", "4d", 0, 0.3405, 0.0821], ["Pt", "2a", 0, 0, 0.6032], ["Pt", "2b", 0, 0.5, 0.8048], ["Ga", "4d", 0, 0.1882, 0.8036]], "relaxed_in": "r²SCAN", "starting_structure": "a calculated one from the Alexandria database"}, "ground_state": {"method": "r²SCAN", "program": "our DFT code", "energy_above_hull_meV_per_atom": 32, "magnetic_order": "none"}, "notes_on_the_results": {"notes": ["Within 1.5 eV of the Fermi level the density of states, per eV and atom and averaged over about 0.1 eV, is highest (1.85) at the lower end of that range. Within 1.5 eV of the Fermi level it is lowest (0.27) at +1.05 eV."]}, "run_times": {"this_property": ["Our DFT code, r²SCAN single point with density of states (11 atoms, 9×9×9 k-mesh, 17×17×17 k-mesh for the density of states): 1.7 min on 16 vCPUs (AMD EPYC)."]}}